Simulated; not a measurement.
{"formula": "Ba2Rh3InSn4", "space_group": "P-4m2", "property": "band gap", "method": {"name": "HSE06, without phonons or spin–orbit coupling", "program": "dft", "known_error": "In our tests HSE06 closed several narrow gaps, of up to 0.3 eV, and an optical one of 0.75 eV. A zero can also be false where the real crystal has a lower symmetry."}, "values": {"band_gap_eV": 0.0, "band_gap_with_spin_orbit_eV": null}, "structure": {"cell": {"a": 4.686, "c": 11.242}, "sites": [["Ba", "2g", 0, 0.5, 0.2543], ["Rh", "1a", 0, 0, 0], ["Rh", "2g", 0, 0.5, 0.6174], ["In", "1b", 0.5, 0.5, 0], ["Sn", "1c", 0.5, 0.5, 0.5], ["Sn", "1d", 0, 0, 0.5], ["Sn", "2g", 0, 0.5, 0.8561]], "relaxed_in": "r²SCAN", "starting_structure": "a calculated one from the Alexandria database"}, "ground_state": {"method": "r²SCAN", "program": "dft", "energy_above_hull_meV_per_atom": 96, "band_gap_eV": 0.0, "band_gap_with_spin_orbit_eV": 0.0, "magnetic_order": "none"}, "notes_on_the_results": {"notes": ["HSE06 with spin–orbit coupling wasn't run, since so plain a metal would have no gap with it either."]}, "run_times": {"this_property": ["HSE06 single point with band energies (10 atoms, 64 k-points, bands at 6 k-points): 26 s on 16 vCPUs (AMD EPYC)."]}}